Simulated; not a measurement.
{"formula": "YbCd(OH)2Cl2", "space_group": "P3m1", "property": "magnetic ground state among collinear orders", "method": {"name": "r²SCAN+rVV10", "program": "dft", "known_error": "On compounds of Ce, Yb and the actinides in our tests, it told rightly whether a magnet has a net moment or is an antiferromagnet in 29 of 41, and gave moments to 30 of 43 that have no magnetic order. Its competing phases and elements may have used any of our builds. Put on one zero, their energies agreed within 0.13 meV per atom in nine of ten, but about one magnetic run in fifty ended in another state."}, "notes": ["The moments are spins alone, and a site's is that within a sphere whose radius is about 0.4 of its atom's shortest bond.", "The values with spin–orbit coupling rest on a further run, with no atom moved and the spins started along c. All the others leave it out.", "r²SCAN binds trivalent Yb too weakly, by about 0.6 eV for each Yb atom beyond its usual error, and divalent YbCl₂ by 0.4, in our tests against measurement.", "r²SCAN+rVV10 can give a metal moments that are too large, or that the real one lacks, and can choose the wrong order."], "caution": "Some of these results are doubtful; see the notes after them.", "values": {"magnetic_order": "ferromagnetic", "kind_of_order_is_decided_in_this_method": false, "net_moment_μB_per_formula_unit": 0.17, "magnetisation_T": 0.017, "site_moments_μB": {"Yb": 0.18}, "spin_polarisation_at_fermi_level_percent": -90, "with_spin_orbit": {"sizes_of_spin_moments_μB": {"Yb": 0.13}, "net_spin_moment_μB_per_formula_unit": 0.13}, "without_it_on_the_same_k_points": {"sizes_of_spin_moments_μB": {"Yb": 0.19}, "net_spin_moment_μB_per_formula_unit": 0.18}, "list_of_orders": [{"order": "parallel spins", "energy_meV_per_magnetic_atom": 0}, {"order": "spins opposed in 2/3 of the Yb–Yb pairs at 3.79 Å and none at 9.84 Å", "energy_meV_per_magnetic_atom": 0.2}, {"order": "spins opposed in none of the Yb–Yb pairs at 3.79 Å and all at 9.84 Å", "energy_meV_per_magnetic_atom": 0.3}, {"order": "spins opposed in 2/3 of the Yb–Yb pairs at 3.79 Å and all at 9.84 Å", "energy_meV_per_magnetic_atom": 1.4}]}, "structure": {"cell": {"a": 3.794, "c": 9.846}, "sites": [["Yb", "1a", 0, 0, 0], ["Cd", "1b", "1/3", "2/3", 0.4861], ["O", "1c", "2/3", "1/3", 0.069], ["O", "1c", "2/3", "1/3", 0.5521], ["H", "1c", "2/3", "1/3", 0.1676], ["H", "1c", "2/3", "1/3", 0.6506], ["Cl", "1a", 0, 0, 0.3022], ["Cl", "1b", "1/3", "2/3", 0.8208]], "relaxed_in": "r²SCAN+rVV10", "starting_structure": "a calculated one from the Open Quantum Materials Database"}, "ground_state": {"method": "r²SCAN+rVV10", "program": "dft", "energy_above_hull_meV_per_atom": 55}, "notes_on_the_results": {"notes": ["By their coarse meshes of k-points, the list's energies can be several meV off.", "The polarisation is averaged over about 0.1 eV, and is negative since it favours the minority spin.", "The magnetic order is undecided, since the lowest states are too close to rank with confidence. The values are for one of them.", "This is the lowest state found from nine collinear starts. The list's distances and energies, per Yb, are from rougher runs with fewer k-points, on the structure relaxed from parallel spins. With the two compared states relaxed and with the full k-points, the best other state (spins opposed in 2/3 of the pairs at 3.79 Å and all at 9.84 Å) lies 0.8 meV per Yb higher. The list leaves out the state without moments, which lies at +13.6.", "r²SCAN puts ytterbium's filled 4f states too high, which often closes a gap, and then makes its magnetic order and spin polarisation unreliable. In that functional the crystal's electrons nearly fill whole bands, so the real one may well be a semiconductor.", "Spin–orbit coupling takes the ground state's density of states at the Fermi level from 0.45 to 0.61 per eV per atom. So large a change may come from a sharp peak, and is then unreliable.", "Its moment on Yb probably comes from its 4f states lying too high, since divalent Yb has none."]}}